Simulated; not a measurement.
{"material": "amorphous Si₀.₉La₀.₁O₁.₆₇N₀.₁₉ on 4H-SiC", "family": "amorphous insulators on GaN and silicon carbide", "design": {"channel": "4H-SiC", "host": "Si", "guest": "La", "share": 0.1, "nitrogen": 0.1}, "what": "one periodic stack of amorphous Si₀.₉La₀.₁O₁.₆₇N₀.₁₉ and 4H-SiC(0001), with two interfaces", "formula": "La4C120H24N8O74Si154", "method": "Quenched from the melt with the learned potential PET-MAD, and partly relaxed in r²SCAN with the channel's inner planes held. The barriers use this stack's line-up, HSE06 edges for the channel, and dielectric-dependent PBE0 edges for the vibrating glass. The channel is two mirrored halves, whose backs are capped with hydrogen and face each other across a gap.", "check_against_measurements": {"summary": "Barriers for holes were compared with 18 photoemission values from three groups, mostly of simple oxides on GaN. A change of insulator within one group's values was 0.63 eV off, against 1.03 eV for predicting no change, but among the metal oxides alone it was hardly better than predicting no change. Barriers for electrons failed the same check (1.6 eV off, no better than no change), and oxynitrides, the interface's own dipole and the other properties are unchecked.", "properties": {"barrier for holes": {"bar": "missed, with an error in a change of 0.63 eV, where 0.5 was allowed and predicting no change gives 1.03", "least_change_taken_as_resolved": "0.65 eV"}}, "failed": {"barrier for electrons": "an error in a change of 1.63 eV, against a bar of 0.50 and 1.60 for predicting no change"}}, "known_limit": "Against 12 measured cases on GaN and SiC, ten of this method's conduction edges were within about 0.8 eV, as often high as low. MgO's was about 3 eV too low, and that of an oxide of Al and Ti 1.5 eV too high. So a change in the barrier for electrons between insulators was no better than predicting none.", "caveats": ["By our own rule, a cell is partly crystallised if its cations' strongest Bragg peak is over half a perfect crystal's. Glassy ones have 0.15 to 0.4 of it, and some lie between.", "The hybrid's gaps of these glasses can miss those of real films by about 2 eV either way. Silica's is 9.9 eV against a measured 8.9 (Afanas'ev and Stesmans, 2000), and MgO's barriers on GaN are 2.3 eV for holes and 0.1 for electrons, against a measured 1.2 and 2.8 (Supardan and colleagues, 2019)."], "against_photoemission": "This very pair wasn't compared. In the check's SiO₂ on 4H-SiC, the insulator's conduction edge over the channel's valence edge is 0.13 eV above one group's measured value, and the barrier for holes is 0.88 eV above one group's measured value. Nitrogen moves the valence edge, and this design may miss by another amount.", "quench_ps": 13.8, "partly_crystallised": false, "strongest_bragg_peak_of_the_cations": 0.198, "barriers_ev": {"electrons": 2.35, "holes": 2.025}, "r2scan_gap_at_one_k_point_ev": 2.416, "largest_force_left_ev_angstrom": 0.143, "structure_from_learned_potential": {"lattice_angstrom": [[9.228, 5.328, 0.0], [-9.228, 5.328, 0.0], [0.0, 0.0, 46.771]], "sites_fractional": [["Si", 0.0014, 0.5019, 0.5842], ["Si", 0.1676, 0.8347, 0.5832], ["Si", 0.0024, 0.0023, 0.5844], ["Si", 0.1657, 0.331, 0.5874], ["Si", 0.333, 0.6685, 0.5834], ["Si", 0.3361, 0.1651, 0.5883], ["Si", 0.4969, 0.5098, 0.5868], ["Si", 0.674, 0.8368, 0.5847], ["Si", 0.5096, 0.0017, 0.5875], ["Si", 0.6661, 0.3448, 0.5899], ["Si", 0.836, 0.6724, 0.585], ["Si", 0.8351, 0.1705, 0.5843], ["C", 0.1665, 0.6678, 0.5701], ["C", 0.34, 0.0019, 0.5737], ["C", 0.1713, 0.168, 0.5735], ["C", 0.3292, 0.4992, 0.5723], ["C", 0.5043, 0.835, 0.5725], ["C", 0.4987, 0.3385, 0.5753], ["C", 0.6673, 0.6678, 0.572], ["C", 0.837, 0.0046, 0.5707], ["C", 0.6671, 0.1751, 0.5739], ["C", 0.833, 0.5024, 0.5737], ["C", 0.002, 0.836, 0.571], ["C", 0.0025, 0.3353, 0.5726], ["Si", 0.1664, 0.6666, 0.5309], ["Si", 0.3353, 0.0009, 0.5325], ["Si", 0.168, 0.1672, 0.5325], ["Si", 0.3323, 0.4992, 0.532], ["Si", 0.501, 0.8341, 0.532], ["Si", 0.4998, 0.3341, 0.5333], ["Si", 0.6664, 0.6666, 0.5319], ["Si", 0.8339, 0.0006, 0.5313], ["Si", 0.666, 0.1687, 0.5328], ["Si", 0.8324, 0.4997, 0.5325], ["Si", 0.9999, 0.8335, 0.5313], ["Si", 0.0009, 0.3335, 0.532], ["C", 0.1667, 0.5, 0.5187], ["C", 0.3333, 0.8333, 0.5187], ["C", 0.1667, 1.0, 0.5187], ["C", 0.3333, 0.3333, 0.5187], ["C", 0.5, 0.6667, 0.5187], ["C", 0.5, 0.1667, 0.5187], ["C", 0.6667, 0.5, 0.5187], ["C", 0.8333, 0.8333, 0.5187], ["C", 0.6667, 1.0, 0.5187], ["C", 0.8333, 0.3333, 0.5187], ["C", 0.0, 0.6667, 0.5187], ["C", 0.0, 0.1667, 0.5187], ["Si", 0.1667, 0.5, 0.4783], ["Si", 0.3333, 0.8333, 0.4783], ["Si", 0.1667, 1.0, 0.4783], ["Si", 0.3333, 0.3333, 0.4783], ["Si", 0.5, 0.6667, 0.4783], ["Si", 0.5, 0.1667, 0.4783], ["Si", 0.6667, 0.5, 0.4783], ["Si", 0.8333, 0.8333, 0.4783], ["Si", 0.6667, 1.0, 0.4783], ["Si", 0.8333, 0.3333, 0.4783], ["Si", 0.0, 0.6667, 0.4783], ["Si", 0.0, 0.1667, 0.4783], ["C", 0.1667, 0.6667, 0.4648], ["C", 0.3333, 0.0, 0.4648], ["C", 0.1667, 0.1667, 0.4648], ["C", 0.3333, 0.5, 0.4648], ["C", 0.5, 0.8333, 0.4648], ["C", 0.5, 0.3333, 0.4648], ["C", 0.6667, 0.6667, 0.4648], ["C", 0.8333, 0.0, 0.4648], ["C", 0.6667, 0.1667, 0.4648], ["C", 0.8333, 0.5, 0.4648], ["C", 0.0, 0.8333, 0.4648], ["C", 0.0, 0.3333, 0.4648], ["Si", 0.1667, 0.6667, 0.4244], ["Si", 0.3333, 0.0, 0.4244], ["Si", 0.1667, 0.1667, 0.4244], ["Si", 0.3333, 0.5, 0.4244], ["Si", 0.5, 0.8333, 0.4244], ["Si", 0.5, 0.3333, 0.4244], ["Si", 0.6667, 0.6667, 0.4244], ["Si", 0.8333, 0.0, 0.4244], ["Si", 0.6667, 0.1667, 0.4244], ["Si", 0.8333, 0.5, 0.4244], ["Si", 0.0, 0.8333, 0.4244], ["Si", 0.0, 0.3333, 0.4244], ["C", 1.0, 0.5, 0.4111], ["C", 0.1667, 0.8333, 0.4111], ["C", 0.0, 0.0, 0.4111], ["C", 0.1667, 0.3333, 0.4111], ["C", 0.3333, 0.6667, 0.4111], ["C", 0.3333, 0.1667, 0.4111], ["C", 0.5, 0.5, 0.4111], ["C", 0.6667, 0.8333, 0.4111], ["C", 0.5, 1.0, 0.4111], ["C", 0.6667, 0.3333, 0.4111], ["C", 0.8333, 0.6667, 0.4111], ["C", 0.8333, 0.1667, 0.4111], ["Si", 1.0, 0.5, 0.3706], ["Si", 0.1667, 0.8333, 0.3706], ["Si", 0.0, 0.0, 0.3706], ["Si", 0.1667, 0.3333, 0.3706], ["Si", 0.3333, 0.6667, 0.3706], ["Si", 0.3333, 0.1667, 0.3706], ["Si", 0.5, 0.5, 0.3706], ["Si", 0.6667, 0.8333, 0.3706], ["Si", 0.5, 1.0, 0.3706], ["Si", 0.6667, 0.3333, 0.3706], ["Si", 0.8333, 0.6667, 0.3706], ["Si", 0.8333, 0.1667, 0.3706], ["C", 0.1667, 0.6667, 0.3571], ["C", 0.3333, 0.0, 0.3571], ["C", 0.1667, 0.1667, 0.3571], ["C", 0.3333, 0.5, 0.3571], ["C", 0.5, 0.8333, 0.3571], ["C", 0.5, 0.3333, 0.3571], ["C", 0.6667, 0.6667, 0.3571], ["C", 0.8333, 0.0, 0.3571], ["C", 0.6667, 0.1667, 0.3571], ["C", 0.8333, 0.5, 0.3571], ["C", 0.0, 0.8333, 0.3571], ["C", 0.0, 0.3333, 0.3571], ["H", 0.1667, 0.6667, 0.3342], ["H", 0.3333, 0.0, 0.3342], ["H", 0.1667, 0.1667, 0.3342], ["H", 0.3333, 0.5, 0.3342], ["H", 0.5, 0.8333, 0.3342], ["H", 0.5, 0.3333, 0.3342], ["H", 0.6667, 0.6667, 0.3342], ["H", 0.8333, 0.0, 0.3342], ["H", 0.6667, 0.1667, 0.3342], ["H", 0.8333, 0.5, 0.3342], ["H", 0.0, 0.8333, 0.3342], ["H", 0.0, 0.3333, 0.3342], ["Si", 0.997, 0.4981, 0.0017], ["Si", 0.1658, 0.8374, 0.0019], ["Si", 0.0005, 0.0013, 0.0011], ["Si", 0.169, 0.337, 1.0], ["Si", 0.3314, 0.668, 0.0011], ["Si", 0.3303, 0.1627, 0.0006], ["Si", 0.4943, 0.4997, 0.9993], ["Si", 0.6655, 0.8246, 0.9978], ["Si", 0.4971, 0.997, 0.9976], ["Si", 0.6652, 0.3311, 0.0015], ["Si", 0.8365, 0.6672, 0.9996], ["Si", 0.8312, 0.167, 0.9995], ["C", 0.1628, 0.6675, 0.0136], ["C", 0.3346, 0.0001, 0.0142], ["C", 0.1668, 0.1687, 0.0137], ["C", 0.3323, 0.5011, 0.0143], ["C", 0.503, 0.8335, 0.0123], ["C", 0.4973, 0.3324, 0.0121], ["C", 0.6657, 0.6622, 0.0128], ["C", 0.8304, 0.9983, 0.0113], ["C", 0.6645, 0.1638, 0.0133], ["C", 0.8315, 0.4995, 0.0141], ["C", 0.9988, 0.8347, 0.0145], ["C", 0.9997, 0.3316, 0.0134], ["Si", 0.1659, 0.6669, 0.0541], ["Si", 0.334, 0.0002, 0.0541], ["Si", 0.1668, 0.1671, 0.054], ["Si", 0.3334, 0.5003, 0.0541], ["Si", 0.5013, 0.8338, 0.0531], ["Si", 0.4994, 0.3332, 0.0536], ["Si", 0.666, 0.6658, 0.0534], ["Si", 0.8321, 0.9995, 0.0532], ["Si", 0.666, 0.1655, 0.0537], ["Si", 0.8329, 0.5002, 0.0542], ["Si", 0.9997, 0.8335, 0.0544], ["Si", 0.0, 0.3328, 0.0539], ["C", 0.1667, 0.5, 0.0672], ["C", 0.3333, 0.8333, 0.0672], ["C", 0.1667, 1.0, 0.0672], ["C", 0.3333, 0.3333, 0.0672], ["C", 0.5, 0.6667, 0.0672], ["C", 0.5, 0.1667, 0.0672], ["C", 0.6667, 0.5, 0.0672], ["C", 0.8333, 0.8333, 0.0672], ["C", 0.6667, 1.0, 0.0672], ["C", 0.8333, 0.3333, 0.0672], ["C", 0.0, 0.6667, 0.0672], ["C", 0.0, 0.1667, 0.0672], ["Si", 0.1667, 0.5, 0.1077], ["Si", 0.3333, 0.8333, 0.1077], ["Si", 0.1667, 1.0, 0.1077], ["Si", 0.3333, 0.3333, 0.1077], ["Si", 0.5, 0.6667, 0.1077], ["Si", 0.5, 0.1667, 0.1077], ["Si", 0.6667, 0.5, 0.1077], ["Si", 0.8333, 0.8333, 0.1077], ["Si", 0.6667, 1.0, 0.1077], ["Si", 0.8333, 0.3333, 0.1077], ["Si", 0.0, 0.6667, 0.1077], ["Si", 0.0, 0.1667, 0.1077], ["C", 0.1667, 0.6667, 0.1212], ["C", 0.3333, 0.0, 0.1212], ["C", 0.1667, 0.1667, 0.1212], ["C", 0.3333, 0.5, 0.1212], ["C", 0.5, 0.8333, 0.1212], ["C", 0.5, 0.3333, 0.1212], ["C", 0.6667, 0.6667, 0.1212], ["C", 0.8333, 0.0, 0.1212], ["C", 0.6667, 0.1667, 0.1212], ["C", 0.8333, 0.5, 0.1212], ["C", 0.0, 0.8333, 0.1212], ["C", 0.0, 0.3333, 0.1212], ["Si", 0.1667, 0.6667, 0.1615], ["Si", 0.3333, 0.0, 0.1615], ["Si", 0.1667, 0.1667, 0.1615], ["Si", 0.3333, 0.5, 0.1615], ["Si", 0.5, 0.8333, 0.1615], ["Si", 0.5, 0.3333, 0.1615], ["Si", 0.6667, 0.6667, 0.1615], ["Si", 0.8333, 0.0, 0.1615], ["Si", 0.6667, 0.1667, 0.1615], ["Si", 0.8333, 0.5, 0.1615], ["Si", 0.0, 0.8333, 0.1615], ["Si", 0.0, 0.3333, 0.1615], ["C", 1.0, 0.5, 0.1748], ["C", 0.1667, 0.8333, 0.1748], ["C", 0.0, 0.0, 0.1748], ["C", 0.1667, 0.3333, 0.1748], ["C", 0.3333, 0.6667, 0.1748], ["C", 0.3333, 0.1667, 0.1748], ["C", 0.5, 0.5, 0.1748], ["C", 0.6667, 0.8333, 0.1748], ["C", 0.5, 1.0, 0.1748], ["C", 0.6667, 0.3333, 0.1748], ["C", 0.8333, 0.6667, 0.1748], ["C", 0.8333, 0.1667, 0.1748], ["Si", 1.0, 0.5, 0.2153], ["Si", 0.1667, 0.8333, 0.2153], ["Si", 0.0, 0.0, 0.2153], ["Si", 0.1667, 0.3333, 0.2153], ["Si", 0.3333, 0.6667, 0.2153], ["Si", 0.3333, 0.1667, 0.2153], ["Si", 0.5, 0.5, 0.2153], ["Si", 0.6667, 0.8333, 0.2153], ["Si", 0.5, 1.0, 0.2153], ["Si", 0.6667, 0.3333, 0.2153], ["Si", 0.8333, 0.6667, 0.2153], ["Si", 0.8333, 0.1667, 0.2153], ["C", 0.1667, 0.6667, 0.2288], ["C", 0.3333, 0.0, 0.2288], ["C", 0.1667, 0.1667, 0.2288], ["C", 0.3333, 0.5, 0.2288], ["C", 0.5, 0.8333, 0.2288], ["C", 0.5, 0.3333, 0.2288], ["C", 0.6667, 0.6667, 0.2288], ["C", 0.8333, 0.0, 0.2288], ["C", 0.6667, 0.1667, 0.2288], ["C", 0.8333, 0.5, 0.2288], ["C", 0.0, 0.8333, 0.2288], ["C", 0.0, 0.3333, 0.2288], ["H", 0.1667, 0.6667, 0.2517], ["H", 0.3333, 0.0, 0.2517], ["H", 0.1667, 0.1667, 0.2517], ["H", 0.3333, 0.5, 0.2517], ["H", 0.5, 0.8333, 0.2517], ["H", 0.5, 0.3333, 0.2517], ["H", 0.6667, 0.6667, 0.2517], ["H", 0.8333, 0.0, 0.2517], ["H", 0.6667, 0.1667, 0.2517], ["H", 0.8333, 0.5, 0.2517], ["H", 0.0, 0.8333, 0.2517], ["H", 0.0, 0.3333, 0.2517], ["Si", 0.0814, 0.7837, 0.7555], ["Si", 0.3984, 0.0554, 0.7567], ["Si", 0.8466, 0.3955, 0.8834], ["O", 0.3097, 0.1438, 0.965], ["O", 0.6759, 0.7986, 0.963], ["Si", 0.2114, 0.8125, 0.6857], ["O", 0.9927, 0.1805, 0.8406], ["O", 0.5716, 0.477, 0.8346], ["Si", 0.4886, 0.8147, 0.6952], ["O", 0.3128, 0.5477, 0.9216], ["O", 0.5015, 0.7266, 0.6669], ["O", 0.876, 0.097, 0.7183], ["O", 0.531, 0.98, 0.6851], ["O", 0.3867, 0.5566, 0.8176], ["Si", 0.0009, 0.6335, 0.8124], ["O", 0.9687, 0.4764, 0.9668], ["O", 0.2995, 0.4656, 0.6655], ["N", 0.7043, 0.8579, 0.6212], ["O", 0.2245, 0.1939, 0.6664], ["O", 0.478, 0.5947, 0.7624], ["O", 0.1656, 0.8312, 0.8772], ["Si", 0.4017, 0.6295, 0.8919], ["O", 0.1295, 0.0854, 0.8075], ["O", 0.2573, 0.8933, 0.7511], ["O", 0.8263, 0.1584, 0.619], ["O", 0.8597, 0.611, 0.8295], ["O", 0.3448, 0.1492, 0.6232], ["O", 0.4707, 0.4925, 0.9641], ["O", 0.7137, 0.0887, 0.8227], ["O", 0.2734, 0.9705, 0.6711], ["O", 0.0511, 0.1377, 0.7587], ["Si", 0.8585, 0.157, 0.6873], ["Si", 0.1666, 0.6702, 0.6287], ["O", 0.0215, 0.5213, 0.6193], ["Si", 0.6999, 0.0074, 0.6336], ["N", 0.5873, 0.7933, 0.7205], ["Si", 0.1637, 0.305, 0.6575], ["Si", 0.5681, 0.1391, 0.6958], ["O", 0.9637, 0.4838, 0.7949], ["Si", 0.4137, 0.4593, 0.8406], ["O", 0.7973, 0.1415, 0.7702], ["Si", 0.1451, 0.6771, 0.8669], ["O", 0.7244, 0.4381, 0.8722], ["O", 0.5186, 0.0744, 0.7809], ["La", 0.3136, 0.7995, 0.9321], ["N", 0.5528, 0.776, 0.8995], ["La", 0.8078, 0.7318, 0.7066], ["O", 0.9612, 0.8179, 0.7438], ["O", 0.7509, 0.2281, 0.696], ["O", 0.8225, 0.8554, 0.9154], ["La", 0.9851, 0.4894, 0.6953], ["O", 0.3188, 0.6677, 0.9673], ["O", 0.1641, 0.8136, 0.618], ["Si", 0.4632, 0.5679, 0.6544], ["La", 0.5212, 0.2937, 0.9177], ["Si", 0.5555, 0.7676, 0.755], ["N", 0.5912, 0.8656, 0.7828], ["Si", 0.8805, 0.5913, 0.9331], ["O", 0.5729, 0.5144, 0.6672], ["Si", 0.3347, 0.1347, 0.6582], ["O", 0.6785, 0.3262, 0.966], ["O", 0.3161, 0.1456, 0.7643], ["N", 0.0169, 0.288, 0.6748], ["O", 0.2249, 0.5613, 0.7749], ["O", 0.8316, 0.1908, 0.9639], ["Si", 0.7171, 0.8264, 0.8869], ["Si", 0.7557, 0.737, 0.9413], ["Si", 0.3226, 0.4314, 0.9431], ["O", 0.157, 0.3143, 0.6221], ["O", 0.0425, 0.6771, 0.9229], ["Si", 0.6512, 0.0379, 0.7897], ["O", 0.1257, 0.0463, 0.8644], ["O", 0.5469, 0.9973, 0.6224], ["O", 0.1402, 0.6778, 0.8325], ["O", 0.8736, 0.8464, 0.6671], ["O", 0.4836, 0.5427, 0.6206], ["Si", 0.7256, 0.5658, 0.8514], ["O", 0.4122, 0.5123, 0.8723], ["N", 0.5123, 0.2293, 0.6723], ["O", 0.4817, 0.9909, 0.9633], ["O", 0.3365, 0.3234, 0.9214], ["O", 0.4918, 0.1201, 0.727], ["N", 0.8506, 0.6777, 0.9631], ["O", 0.7811, 0.9746, 0.8679], ["O", 0.166, 0.6761, 0.6625], ["Si", 0.1587, 0.0029, 0.9525], ["O", 0.995, 0.985, 0.6192], ["Si", 0.0579, 0.4979, 0.7667], ["O", 0.1695, 0.8651, 0.9667], ["Si", 0.211, 0.9962, 0.8862], ["O", 0.7847, 0.4884, 0.6783], ["O", 0.2736, 0.3459, 0.7816], ["Si", 0.9289, 0.1761, 0.7492], ["O", 0.1503, 0.9879, 0.9189], ["O", 0.3114, 0.6697, 0.6183], ["O", 0.8152, 0.2413, 0.8705], ["O", 0.3833, 0.0948, 0.8898], ["O", 0.7617, 0.0253, 0.6657], ["Si", 0.8288, 0.3332, 0.9525], ["Si", 0.6376, 0.4035, 0.6594], ["O", 0.0197, 0.0045, 0.966], ["Si", 0.1923, 0.1733, 0.7779], ["O", 0.8374, 0.6964, 0.6197], ["Si", 0.8221, 0.1185, 0.8499], ["O", 0.1839, 0.3512, 0.9649], ["O", 0.0021, 0.3567, 0.7455], ["O", 0.0465, 0.614, 0.7454], ["O", 0.2847, 0.295, 0.8404], ["O", 0.7366, 0.7068, 0.8665], ["O", 0.0031, 0.523, 0.8741], ["O", 0.0557, 0.7631, 0.7898], ["N", 0.8202, 0.3952, 0.9199], ["O", 0.2848, 0.6758, 0.8796], ["Si", 0.3435, 0.5168, 0.7845], ["O", 0.7229, 0.586, 0.9209], ["Si", 0.1283, 0.1502, 0.839], ["Si", 0.8532, 0.8455, 0.6338], ["O", 0.056, 0.7497, 0.6997], ["O", 0.6639, 0.3761, 0.6251], ["O", 0.319, 0.7701, 0.7037]]}, "structure_after_r2scan": {"lattice_angstrom": [[9.228, 5.328, 0.0], [-9.228, 5.328, 0.0], [0.0, 0.0, 46.771]], "sites_fractional": [["Si", 0.001, 0.5006, 0.5845], ["Si", 0.1668, 0.834, 0.5833], ["Si", 0.0016, 0.0003, 0.5847], ["Si", 0.1657, 0.329, 0.5878], ["Si", 0.3318, 0.6675, 0.5846], ["Si", 0.3363, 0.1631, 0.5886], ["Si", 0.4971, 0.5078, 0.5869], ["Si", 0.6731, 0.8345, 0.5849], ["Si", 0.5092, 0.9999, 0.5877], ["Si", 0.6664, 0.3421, 0.5896], ["Si", 0.8353, 0.6703, 0.585], ["Si", 0.835, 0.1688, 0.5845], ["C", 0.1665, 0.667, 0.5704], ["C", 0.3397, 0.0006, 0.5738], ["C", 0.1711, 0.1663, 0.5738], ["C", 0.329, 0.4986, 0.573], ["C", 0.5028, 0.8327, 0.5729], ["C", 0.4986, 0.3368, 0.5754], ["C", 0.6667, 0.6659, 0.572], ["C", 0.8364, 0.0032, 0.5709], ["C", 0.6671, 0.1733, 0.5739], ["C", 0.833, 0.5009, 0.5736], ["C", 0.0014, 0.8347, 0.571], ["C", 0.0025, 0.334, 0.573], ["Si", 0.1665, 0.6664, 0.5311], ["Si", 0.3353, 0.0006, 0.5326], ["Si", 0.1679, 0.1667, 0.5327], ["Si", 0.332, 0.4992, 0.5324], ["Si", 0.5005, 0.8333, 0.5322], ["Si", 0.4996, 0.3338, 0.5334], ["Si", 0.6663, 0.6664, 0.5319], ["Si", 0.834, 0.0005, 0.5315], ["Si", 0.666, 0.1683, 0.5328], ["Si", 0.8325, 0.4996, 0.5325], ["Si", 0.9999, 0.8334, 0.5314], ["Si", 0.0008, 0.3333, 0.5322], ["C", 0.1667, 0.5, 0.5187], ["C", 0.3333, 0.8333, 0.5187], ["C", 0.1667, 1.0, 0.5187], ["C", 0.3333, 0.3333, 0.5187], ["C", 0.5, 0.6667, 0.5187], ["C", 0.5, 0.1667, 0.5187], ["C", 0.6667, 0.5, 0.5187], ["C", 0.8333, 0.8333, 0.5187], ["C", 0.6667, 1.0, 0.5187], ["C", 0.8333, 0.3333, 0.5187], ["C", 0.0, 0.6667, 0.5187], ["C", 0.0, 0.1667, 0.5187], ["Si", 0.1667, 0.5, 0.4783], ["Si", 0.3333, 0.8333, 0.4783], ["Si", 0.1667, 1.0, 0.4783], ["Si", 0.3333, 0.3333, 0.4783], ["Si", 0.5, 0.6667, 0.4783], ["Si", 0.5, 0.1667, 0.4783], ["Si", 0.6667, 0.5, 0.4783], ["Si", 0.8333, 0.8333, 0.4783], ["Si", 0.6667, 1.0, 0.4783], ["Si", 0.8333, 0.3333, 0.4783], ["Si", 0.0, 0.6667, 0.4783], ["Si", 0.0, 0.1667, 0.4783], ["C", 0.1667, 0.6667, 0.4648], ["C", 0.3333, 0.0, 0.4648], ["C", 0.1667, 0.1667, 0.4648], ["C", 0.3333, 0.5, 0.4648], ["C", 0.5, 0.8333, 0.4648], ["C", 0.5, 0.3333, 0.4648], ["C", 0.6667, 0.6667, 0.4648], ["C", 0.8333, 0.0, 0.4648], ["C", 0.6667, 0.1667, 0.4648], ["C", 0.8333, 0.5, 0.4648], ["C", 0.0, 0.8333, 0.4648], ["C", 0.0, 0.3333, 0.4648], ["Si", 0.1667, 0.6667, 0.4244], ["Si", 0.3333, 0.0, 0.4244], ["Si", 0.1667, 0.1667, 0.4244], ["Si", 0.3333, 0.5, 0.4244], ["Si", 0.5, 0.8333, 0.4244], ["Si", 0.5, 0.3333, 0.4244], ["Si", 0.6667, 0.6667, 0.4244], ["Si", 0.8333, 0.0, 0.4244], ["Si", 0.6667, 0.1667, 0.4244], ["Si", 0.8333, 0.5, 0.4244], ["Si", 0.0, 0.8333, 0.4244], ["Si", 0.0, 0.3333, 0.4244], ["C", 1.0, 0.5, 0.4111], ["C", 0.1667, 0.8333, 0.4111], ["C", 0.0, 0.0, 0.4111], ["C", 0.1667, 0.3333, 0.4111], ["C", 0.3333, 0.6667, 0.4111], ["C", 0.3333, 0.1667, 0.4111], ["C", 0.5, 0.5, 0.4111], ["C", 0.6667, 0.8333, 0.4111], ["C", 0.5, 1.0, 0.4111], ["C", 0.6667, 0.3333, 0.4111], ["C", 0.8333, 0.6667, 0.4111], ["C", 0.8333, 0.1667, 0.4111], ["Si", 1.0, 0.5, 0.3706], ["Si", 0.1667, 0.8333, 0.3706], ["Si", 0.0, 0.0, 0.3706], ["Si", 0.1667, 0.3333, 0.3706], ["Si", 0.3333, 0.6667, 0.3706], ["Si", 0.3333, 0.1667, 0.3706], ["Si", 0.5, 0.5, 0.3706], ["Si", 0.6667, 0.8333, 0.3706], ["Si", 0.5, 1.0, 0.3706], ["Si", 0.6667, 0.3333, 0.3706], ["Si", 0.8333, 0.6667, 0.3706], ["Si", 0.8333, 0.1667, 0.3706], ["C", 0.1667, 0.6667, 0.3571], ["C", 0.3333, 0.0, 0.3571], ["C", 0.1667, 0.1667, 0.3571], ["C", 0.3333, 0.5, 0.3571], ["C", 0.5, 0.8333, 0.3571], ["C", 0.5, 0.3333, 0.3571], ["C", 0.6667, 0.6667, 0.3571], ["C", 0.8333, 0.0, 0.3571], ["C", 0.6667, 0.1667, 0.3571], ["C", 0.8333, 0.5, 0.3571], ["C", 0.0, 0.8333, 0.3571], ["C", 0.0, 0.3333, 0.3571], ["H", 0.1667, 0.6667, 0.3342], ["H", 0.3333, 0.0, 0.3342], ["H", 0.1667, 0.1667, 0.3342], ["H", 0.3333, 0.5, 0.3342], ["H", 0.5, 0.8333, 0.3342], ["H", 0.5, 0.3333, 0.3342], ["H", 0.6667, 0.6667, 0.3342], ["H", 0.8333, 0.0, 0.3342], ["H", 0.6667, 0.1667, 0.3342], ["H", 0.8333, 0.5, 0.3342], ["H", 0.0, 0.8333, 0.3342], ["H", 0.0, 0.3333, 0.3342], ["Si", 0.9962, 0.4972, 0.0014], ["Si", 0.1656, 0.8357, 0.0019], ["Si", 0.0012, 0.0004, 0.0004], ["Si", 0.1677, 0.3358, 0.0002], ["Si", 0.3307, 0.6662, 0.0008], ["Si", 0.3302, 0.1617, 0.0008], ["Si", 0.4931, 0.4985, 0.9993], ["Si", 0.6652, 0.8243, 0.9977], ["Si", 0.4957, 0.9947, 0.9975], ["Si", 0.6647, 0.3303, 0.001], ["Si", 0.8355, 0.6661, 0.9994], ["Si", 0.8307, 0.1667, 0.9991], ["C", 0.1625, 0.6662, 0.0135], ["C", 0.3341, 0.999, 0.0143], ["C", 0.1662, 0.1678, 0.0137], ["C", 0.3316, 0.5001, 0.0143], ["C", 0.5024, 0.8319, 0.0123], ["C", 0.4973, 0.3319, 0.0119], ["C", 0.6649, 0.6615, 0.0126], ["C", 0.8309, 0.998, 0.0108], ["C", 0.6635, 0.1628, 0.013], ["C", 0.8308, 0.4986, 0.014], ["C", 0.9981, 0.8334, 0.0143], ["C", 0.999, 0.3309, 0.0134], ["Si", 0.1656, 0.6666, 0.054], ["Si", 0.334, 0.9999, 0.054], ["Si", 0.1665, 0.1669, 0.0539], ["Si", 0.3334, 0.5002, 0.054], ["Si", 0.5012, 0.8334, 0.053], ["Si", 0.4995, 0.3331, 0.0534], ["Si", 0.6658, 0.6655, 0.0533], ["Si", 0.8324, 0.9995, 0.0529], ["Si", 0.6657, 0.1652, 0.0534], ["Si", 0.8328, 0.5001, 0.054], ["Si", 0.9995, 0.8332, 0.0541], ["Si", 0.9998, 0.3326, 0.0538], ["C", 0.1667, 0.5, 0.0672], ["C", 0.3333, 0.8333, 0.0672], ["C", 0.1667, 1.0, 0.0672], ["C", 0.3333, 0.3333, 0.0672], ["C", 0.5, 0.6667, 0.0672], ["C", 0.5, 0.1667, 0.0672], ["C", 0.6667, 0.5, 0.0672], ["C", 0.8333, 0.8333, 0.0672], ["C", 0.6667, 1.0, 0.0672], ["C", 0.8333, 0.3333, 0.0672], ["C", 0.0, 0.6667, 0.0672], ["C", 0.0, 0.1667, 0.0672], ["Si", 0.1667, 0.5, 0.1077], ["Si", 0.3333, 0.8333, 0.1077], ["Si", 0.1667, 1.0, 0.1077], ["Si", 0.3333, 0.3333, 0.1077], ["Si", 0.5, 0.6667, 0.1077], ["Si", 0.5, 0.1667, 0.1077], ["Si", 0.6667, 0.5, 0.1077], ["Si", 0.8333, 0.8333, 0.1077], ["Si", 0.6667, 1.0, 0.1077], ["Si", 0.8333, 0.3333, 0.1077], ["Si", 0.0, 0.6667, 0.1077], ["Si", 0.0, 0.1667, 0.1077], ["C", 0.1667, 0.6667, 0.1212], ["C", 0.3333, 0.0, 0.1212], ["C", 0.1667, 0.1667, 0.1212], ["C", 0.3333, 0.5, 0.1212], ["C", 0.5, 0.8333, 0.1212], ["C", 0.5, 0.3333, 0.1212], ["C", 0.6667, 0.6667, 0.1212], ["C", 0.8333, 0.0, 0.1212], ["C", 0.6667, 0.1667, 0.1212], ["C", 0.8333, 0.5, 0.1212], ["C", 0.0, 0.8333, 0.1212], ["C", 0.0, 0.3333, 0.1212], ["Si", 0.1667, 0.6667, 0.1615], ["Si", 0.3333, 0.0, 0.1615], ["Si", 0.1667, 0.1667, 0.1615], ["Si", 0.3333, 0.5, 0.1615], ["Si", 0.5, 0.8333, 0.1615], ["Si", 0.5, 0.3333, 0.1615], ["Si", 0.6667, 0.6667, 0.1615], ["Si", 0.8333, 0.0, 0.1615], ["Si", 0.6667, 0.1667, 0.1615], ["Si", 0.8333, 0.5, 0.1615], ["Si", 0.0, 0.8333, 0.1615], ["Si", 0.0, 0.3333, 0.1615], ["C", 1.0, 0.5, 0.1748], ["C", 0.1667, 0.8333, 0.1748], ["C", 0.0, 0.0, 0.1748], ["C", 0.1667, 0.3333, 0.1748], ["C", 0.3333, 0.6667, 0.1748], ["C", 0.3333, 0.1667, 0.1748], ["C", 0.5, 0.5, 0.1748], ["C", 0.6667, 0.8333, 0.1748], ["C", 0.5, 1.0, 0.1748], ["C", 0.6667, 0.3333, 0.1748], ["C", 0.8333, 0.6667, 0.1748], ["C", 0.8333, 0.1667, 0.1748], ["Si", 1.0, 0.5, 0.2153], ["Si", 0.1667, 0.8333, 0.2153], ["Si", 0.0, 0.0, 0.2153], ["Si", 0.1667, 0.3333, 0.2153], ["Si", 0.3333, 0.6667, 0.2153], ["Si", 0.3333, 0.1667, 0.2153], ["Si", 0.5, 0.5, 0.2153], ["Si", 0.6667, 0.8333, 0.2153], ["Si", 0.5, 1.0, 0.2153], ["Si", 0.6667, 0.3333, 0.2153], ["Si", 0.8333, 0.6667, 0.2153], ["Si", 0.8333, 0.1667, 0.2153], ["C", 0.1667, 0.6667, 0.2288], ["C", 0.3333, 0.0, 0.2288], ["C", 0.1667, 0.1667, 0.2288], ["C", 0.3333, 0.5, 0.2288], ["C", 0.5, 0.8333, 0.2288], ["C", 0.5, 0.3333, 0.2288], ["C", 0.6667, 0.6667, 0.2288], ["C", 0.8333, 0.0, 0.2288], ["C", 0.6667, 0.1667, 0.2288], ["C", 0.8333, 0.5, 0.2288], ["C", 0.0, 0.8333, 0.2288], ["C", 0.0, 0.3333, 0.2288], ["H", 0.1667, 0.6667, 0.2517], ["H", 0.3333, 0.0, 0.2517], ["H", 0.1667, 0.1667, 0.2517], ["H", 0.3333, 0.5, 0.2517], ["H", 0.5, 0.8333, 0.2517], ["H", 0.5, 0.3333, 0.2517], ["H", 0.6667, 0.6667, 0.2517], ["H", 0.8333, 0.0, 0.2517], ["H", 0.6667, 0.1667, 0.2517], ["H", 0.8333, 0.5, 0.2517], ["H", 0.0, 0.8333, 0.2517], ["H", 0.0, 0.3333, 0.2517], ["Si", 0.0752, 0.7637, 0.748], ["Si", 0.3947, 0.0412, 0.7565], ["Si", 0.8543, 0.3999, 0.8825], ["O", 0.311, 0.1413, 0.9654], ["O", 0.6757, 0.7992, 0.9628], ["Si", 0.2195, 0.8098, 0.6876], ["O", 0.994, 0.1715, 0.8409], ["O", 0.5746, 0.4736, 0.834], ["Si", 0.4928, 0.8036, 0.6962], ["O", 0.3082, 0.5415, 0.9209], ["O", 0.5149, 0.7177, 0.6686], ["O", 0.8761, 0.0812, 0.7181], ["O", 0.5326, 0.9692, 0.6873], ["O", 0.3757, 0.5376, 0.8188], ["Si", 0.003, 0.6361, 0.8094], ["O", 0.9675, 0.4758, 0.9665], ["O", 0.3011, 0.4611, 0.6658], ["N", 0.704, 0.8546, 0.6214], ["O", 0.2297, 0.1899, 0.6667], ["O", 0.472, 0.5782, 0.764], ["O", 0.1929, 0.8337, 0.878], ["Si", 0.4027, 0.6192, 0.8914], ["O", 0.1281, 0.0708, 0.8087], ["O", 0.257, 0.8831, 0.7479], ["O", 0.8259, 0.1558, 0.6193], ["O", 0.8627, 0.6186, 0.8266], ["O", 0.3472, 0.145, 0.6235], ["O", 0.4674, 0.4907, 0.9639], ["O", 0.7158, 0.0841, 0.8225], ["O", 0.2767, 0.9651, 0.6722], ["O", 0.0438, 0.1128, 0.7595], ["Si", 0.8605, 0.147, 0.6878], ["Si", 0.1606, 0.6709, 0.6296], ["O", 0.02, 0.5203, 0.6196], ["Si", 0.7002, 0.0041, 0.6336], ["N", 0.5828, 0.7808, 0.723], ["Si", 0.1663, 0.2991, 0.6578], ["Si", 0.5708, 0.1308, 0.6968], ["O", 0.961, 0.4758, 0.7952], ["Si", 0.4143, 0.4468, 0.8414], ["O", 0.7879, 0.1148, 0.7695], ["Si", 0.1557, 0.6771, 0.8649], ["O", 0.7368, 0.4472, 0.8709], ["O", 0.5134, 0.0569, 0.7806], ["La", 0.3143, 0.7956, 0.9318], ["N", 0.5538, 0.7636, 0.9002], ["La", 0.7828, 0.7187, 0.707], ["O", 0.9299, 0.7777, 0.7429], ["O", 0.7541, 0.2191, 0.697], ["O", 0.8255, 0.8548, 0.9151], ["La", 0.9851, 0.4767, 0.6958], ["O", 0.3167, 0.6628, 0.967], ["O", 0.1615, 0.8142, 0.6181], ["Si", 0.466, 0.5587, 0.6548], ["La", 0.5245, 0.3074, 0.9157], ["Si", 0.5477, 0.7516, 0.7576], ["N", 0.5807, 0.8467, 0.7857], ["Si", 0.8777, 0.5915, 0.9324], ["O", 0.5705, 0.4985, 0.6672], ["Si", 0.3386, 0.1286, 0.6585], ["O", 0.6788, 0.3269, 0.9653], ["O", 0.3122, 0.1297, 0.7652], ["N", 0.0192, 0.2795, 0.6756], ["O", 0.2197, 0.5461, 0.7756], ["O", 0.8309, 0.1911, 0.9635], ["Si", 0.7185, 0.8235, 0.8867], ["Si", 0.7532, 0.7365, 0.9409], ["Si", 0.3178, 0.4277, 0.9434], ["O", 0.1582, 0.3104, 0.6225], ["O", 0.0382, 0.6789, 0.9219], ["Si", 0.6455, 0.0226, 0.7903], ["O", 0.1223, 0.0319, 0.8651], ["O", 0.5472, 0.9946, 0.6225], ["O", 0.1397, 0.686, 0.8308], ["O", 0.8728, 0.8375, 0.6674], ["O", 0.4852, 0.5399, 0.6208], ["Si", 0.732, 0.57, 0.8495], ["O", 0.42, 0.4995, 0.8736], ["N", 0.5169, 0.2191, 0.6722], ["O", 0.4785, 0.9832, 0.9632], ["O", 0.3286, 0.3157, 0.9223], ["O", 0.4949, 0.117, 0.7276], ["N", 0.8452, 0.6737, 0.9627], ["O", 0.7763, 0.9744, 0.8689], ["O", 0.1447, 0.6769, 0.6634], ["Si", 0.1636, 0.0004, 0.9524], ["O", 0.9929, 0.9811, 0.6196], ["Si", 0.0524, 0.4801, 0.7673], ["O", 0.1693, 0.8603, 0.9666], ["Si", 0.2225, 0.996, 0.8858], ["O", 0.7875, 0.4789, 0.6781], ["O", 0.264, 0.3279, 0.7821], ["Si", 0.9248, 0.1552, 0.7497], ["O", 0.1663, 0.9845, 0.9189], ["O", 0.3071, 0.671, 0.6197], ["O", 0.8223, 0.2457, 0.8693], ["O", 0.3928, 0.1087, 0.8877], ["O", 0.7608, 0.0194, 0.6658], ["Si", 0.8288, 0.3334, 0.9519], ["Si", 0.6408, 0.393, 0.6593], ["O", 0.0232, 0.0019, 0.9653], ["Si", 0.1873, 0.155, 0.7786], ["O", 0.8358, 0.6924, 0.6197], ["Si", 0.824, 0.1165, 0.8498], ["O", 0.18, 0.3496, 0.9652], ["O", 0.9988, 0.335, 0.7472], ["O", 0.0406, 0.5865, 0.7436], ["O", 0.2867, 0.2812, 0.8416], ["O", 0.7416, 0.7095, 0.8652], ["O", 0.0121, 0.5261, 0.8733], ["O", 0.0603, 0.7504, 0.784], ["N", 0.8224, 0.3965, 0.9191], ["O", 0.2907, 0.6615, 0.8757], ["Si", 0.3349, 0.4985, 0.7856], ["O", 0.7192, 0.5849, 0.9203], ["Si", 0.128, 0.1382, 0.8398], ["Si", 0.8518, 0.8406, 0.6342], ["O", 0.0811, 0.7593, 0.7077], ["O", 0.6659, 0.37, 0.6249], ["O", 0.3201, 0.749, 0.7018]]}, "definitions": "The barrier for holes is the channel's valence edge less the insulator's, and that for electrons is the insulator's conduction edge less the channel's. By our own rule, the glass's valence edge passes over one filled level for every 20 anions, which in oxides usually puts it 0.2 to 0.7 eV under the highest, and with nitrogen can put it further. Its conduction edge passes over up to as many empty levels that are spread over fewer than ten atoms.", "run_times": ["r²SCAN and HSE06 on the channel's crystal (8 atoms): 8 s on 16 vCPUs (Intel Xeon).", "melt, quench and vibrations of the glass with PET-MAD, 6 runs (114 atoms): 1,972 to 2,677 s each on 4 vCPUs (AMD EPYC).", "r²SCAN relaxation of the glass in the DFT code, 6 runs (114 atoms): 191 to 504 s each on 16 vCPUs (Intel Xeon).", "levels of the glass in the DFT code, once with HSE06 and twice with dielectric-dependent PBE0, 6 runs (114 atoms): 348 to 663 s each on 16 vCPUs (Intel Xeon).", "melt and quench of the insulator on the channel with PET-MAD, 10 runs (288 atoms): 1,220 to 2,070 s each on 16 vCPUs (AMD EPYC).", "r²SCAN relaxation of the stack in the DFT code, 10 runs (384 atoms): 210 to 698 s each on 16 vCPUs (Intel Xeon)."]}